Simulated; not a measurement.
{"formula": "PdAu3", "space_group": "Pm-3m", "property": "Bader charges", "method": {"name": "r²SCAN, with Bader's analysis of the density", "program": "our DFT code", "known_error": "In our tests on over 100 crystals, our DFT code's and VASP's mean charges of an element differed by 0.01 e in the median, and by about 0.3 e at most, in perchlorates, where our DFT code's match a calculation with all the electrons."}, "notes": ["A Bader charge is not an oxidation state: in a salt it's usually smaller, and in an alloy it also counts how the atoms share the space.", "Our own script averages the atoms' charges, and gives any maximum of the density on a bond between two like atoms of a non-metal or metalloid to those atoms.", "Electrons between the atoms, as in an electride, count as an atom's unless the density has a maximum there.", "The values leave out spin–orbit coupling."], "structure": {"cell": {"a": 4.067}, "sites": [["Pd", "1a", 0, 0, 0], ["Au", "3c", 0, 0.5, 0.5]], "relaxed_in": "r²SCAN", "starting_structure": "a calculated one from the Alexandria database"}, "values": {"mean_charges_e": {"Pd": 0.08, "Au": -0.03}, "mean_basin_volumes_Å3": {"Pd": 15.3, "Au": 17.3}}, "ground_state": {"method": "r²SCAN", "program": "our DFT code", "energy_above_hull_meV_per_atom": 7, "magnetic_order": "none"}, "notes_on_the_results": {"notes": ["The remaining notes are on the crystal's structure and ground state.", "The crystal lies 7 meV per atom above another structure of this formula, one built by analogy with a form of PdCu₃, in space group P4/mmm."]}, "run_times": {"this_property": ["Our DFT code, r²SCAN single point with Bader charges (4 atoms, 3,456 k-points): 23 s on 4 vCPUs (Intel Xeon)."]}}